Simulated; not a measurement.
{"formula": "Cs3AlGe2O7", "space_group": "C2/c", "property": "surface energy and band edges", "of": {"face": "(1 1 0)", "termination": "half a plane of Cs4O2, with Ge at 1.68 Å beneath it as cut"}, "method": {"name": "r²SCAN on a slab, with HSE06 for the band edges that are marked so", "program": "dft", "known_error": "In our tests on ten faces, ionisation energies were on average 0.4 eV off in HSE06 and 0.8 in r²SCAN, and up to 1.1 and 1.7 too low (MgO), and seven faces' affinities 0.3 and 0.4 eV off on average, and up to 0.9 and 1.2; the surface energy is untested."}, "notes": ["The band edges are the crystal's own, and leave out the face's states in the gap.", "The cut leaves half of one plane on each side, and a face that ends in a whole plane can have very different values.", "The cut breaks 27.6 Cs–O (2.92 to 3.63 Å) bonds per nm², for the two new faces together.", "The slab is bare and stoichiometric. A learned potential (PET-OMat) chose its cut and starting positions, from which r²SCAN relaxed it, with its middle held. A reconstruction may have been missed.", "The remaining notes are on the crystal's structure and ground state.", "The gap in r²SCAN is typically 20 to 30% too narrow, by our tests."], "structure": {"cell": {"a": 9.684, "b": 17.272, "c": 7.657, "beta": 126.72}, "sites": [["Cs", "4e", 0, 0.0125, 0.25], ["Cs", "8f", 0.2112, 0.1956, 0.7307], ["Al", "4e", 0, 0.4415, 0.25], ["Ge", "8f", 0.1618, 0.4009, 0.7388], ["O", "4e", 0, 0.6444, 0.25], ["O", "8f", 0.1005, 0.3788, 0.476], ["O", "8f", 0.1403, 0.1361, 0.0607], ["O", "8f", 0.158, 0.4979, 0.2661]], "relaxed_in": "r²SCAN", "starting_structure": "a measured one from the Crystallography Open Database", "slab": {"atoms": 78, "thickness_A": 21.2, "surface_cell": {"a": 7.66, "b": 9.9, "gamma": 73.0}}}, "values": {"surface_energy_J_per_m2": 0.4, "ionisation_energy_eV": 4.47, "electron_affinity_eV": 0.18, "ionisation_energy_hse06_eV": 5.27, "electron_affinity_hse06_eV": -0.02, "filled_surface_states_above_valence_top_eV": 0.24, "tensile_surface_stress_averaged_over_directions_N_per_m": 0.3, "outer_atoms_move_out_from_slab_middle_A": {"Cs": {"least": -0.26, "greatest": -0.14}, "O": 0.02}}, "ground_state": {"method": "r²SCAN", "program": "dft", "energy_above_hull_meV_per_atom": 0, "magnetic_order": "none"}, "notes_on_the_results": {"notes": ["Another cut of this face gives 0.37 J/m²."]}, "run_times": {"this_property": ["The learned potential PET-OMat, first guess at the structure, which DFT may not use (26 atoms): 12 s on 4 vCPUs (AMD EPYC).", "The learned potential PET-OMat, screening and relaxations of candidate slabs, 3 runs (at most 128 atoms): from 2.5 min (1 face) to 17 min (14 faces) on 16 vCPUs, summing to 23 min.", "r²SCAN relaxation in a fixed cell, 8 runs (cell with vacuum): from 28 s (52 atoms, 9 k-points, 5 steps) to 2.0 min (156 atoms, 2 k-points, 7 steps) on 16 vCPUs (AMD EPYC), summing to 7.0 min.", "r²SCAN single point, 11 runs (cell with vacuum): from 15 s (52 atoms, 4 k-points) to 99 s (156 atoms, 3 k-points) on 16 vCPUs, summing to 6.2 min.", "r²SCAN single point, 4 runs: from 10 s (26 atoms, 3×3×3 k-mesh) to 50 s (52 atoms, 4 k-points, cell with vacuum) on 4 vCPUs (AMD EPYC), summing to 88 s.", "r²SCAN single point with band energies, 4 runs (cell with vacuum): from 42 s (78 atoms, 9 k-points, bands at 20 k-points) to 4.4 min (156 atoms, 3 k-points, bands at 10 k-points) on 16 vCPUs, summing to 7.6 min.", "r²SCAN single point with band energies, 2 runs (26 atoms, bands at 1 k-point): 8 s (12 k-points) and 10 s (20 k-points) on 4 vCPUs (AMD EPYC).", "HSE06 single point with band energies (26 atoms, 12 k-points, bands at 1 k-point): 19 s on 16 vCPUs (AMD EPYC).", "HSE06 single point, 4 runs (cell with vacuum): from 41 s (52 atoms, 4 k-points) to 4.1 min (104 atoms, 2 k-points) on 16 vCPUs (AMD EPYC), summing to 7.5 min.", "Together these used 14 vCPU-hours.", "These runs were for 4 cuts of its faces together."]}}